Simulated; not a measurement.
{"formula": "Ba2AgSb", "space_group": "Fm-3m", "property": "band gap", "method": {"name": "HSE06, without phonons or spin–orbit coupling, but for the values that name the coupling", "program": "dft", "known_error": "In our tests on 80 compounds of Cu or Ag, HSE06 missed the measured gap by 0.35 eV on average, and was usually too narrow."}, "notes": ["HSE06's band edges were sought on its k-mesh, at points where the ground state's bands lie at or near their edges, and where its own levels pointed to a narrower gap. So a place that symmetry doesn't fix is usually taken from those bands, and is only rough.", "The change that spin–orbit coupling makes to the gap is from HSE06 made self-consistent with it.", "Coordinates of k are in the reciprocal axes of the conventional cell."], "structure": {"cell": {"a": 8.259}, "sites": [["Ba", "8c", 0.25, 0.25, 0.25], ["Ag", "4a", 0, 0, 0], ["Sb", "4b", 0.5, 0.5, 0.5]], "relaxed_in": "r²SCAN+rVV10", "starting_structure": "a calculated one from the Alexandria database"}, "values": {"band_gap_eV": 0.48, "gap_type": "indirect", "valence_top_at": "near k = (0.36, 0.36, 0.36)", "conduction_bottom_at": "near k = (0.43, 0, 0)", "least_direct_gap_eV": 0.9, "least_direct_gap_at": "near k = (0.43, 0, 0)", "band_gap_with_spin_orbit_eV": 0.47, "least_direct_gap_with_spin_orbit_eV": 0.89}, "ground_state": {"method": "r²SCAN+rVV10", "program": "dft", "energy_above_hull_meV_per_atom": 48, "band_gap_eV": 0.43, "band_gap_with_spin_orbit_eV": 0.42, "magnetic_order": "none"}, "run_times": {"this_property": ["HSE06 single point with band energies, 2 runs (4 atoms): 6 s (3×3×3 k-mesh, bands at 2 k-points) and 13 s (5×5×5 k-mesh, bands at 5 k-points) on 16 vCPUs (AMD EPYC).", "HSE06+SOC single point with band energies (4 atoms, 3×3×3 k-mesh, bands at 2 k-points): 25 s on 16 vCPUs (AMD EPYC).", "Together these used 12 vCPU-minutes."]}}